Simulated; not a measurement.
{"series": "A film of a wurtzite-type crystal (0001), 8 cation planes thick, at the polar bulk's lattice, between N-ended MoN(0001) electrodes", "what_changes": "the film", "about": "These values are gathered from the members' own records, and the series may have further members that aren't given here. A pair of members is compared in the methods that have both. The methods disagree on it if two put it in opposite orders, each by more than any stated margin, and it's otherwise too close to tell if one is within that margin. Signs are counted likewise. A percentage is null where the mean size is within the margin. Agreement between methods doesn't show that they're right.", "quantities": [{"quantity": "the electron barrier at the top electrode, with the polarisation pointing towards it, with HSE06's band edges, in eV", "methods_and_checks": ["Each is a shorted, periodic stack at 0 K, relaxed in r²SCAN+rVV10 in VASP from one domain, with interfaces that the learned potential PET-MAD proposed. The other methods are single points on that structure. The electrodes are strained onto the film, by amounts and in cells that can differ between members. An alloy is one ordered arrangement. A stack with an electrode of pure Fe, Co or Ni has collinear spin, and any other has no spin, even if it's magnetic. A barrier is the distance from the Fermi level to the film's band edge, extrapolated to its outermost cations along the straight line of the electrostatic potential at its middle's atoms, whose slope is the field. In a polar (001) fluorite that line is fitted with a tail from each face, which falls to 31% a plane, so its field is the one that the middle would have without the faces' distortions. The values with HSE06's edges are r²SCAN+rVV10's, moved by HSE06's shift of the edge in the film's bulk, so for one bulk their changes are r²SCAN+rVV10's own. These ideal interfaces miss our marks against measured ones, which are rough, oxidised and full of defects. Our 52 barriers with HSE06's edges are a mean of 0.6 eV (28%) off, counting three that we couldn't calculate as wholly wrong, and their changes between electrodes 0.47 eV (94%), with 71% of signs right. In GaN the Fermi level always came out too near the valence band, by up to 1.2 eV. In our own tests, HSE06 in the whole stack differed from its edges alone by a mean of 0.15 eV, and by up to 0.7 (25%). An electrode twice as thick moved two stacks' barriers by up to 0.07 eV (3%), and Quantum ESPRESSO matched VASP's PBEsol barriers to a mean of 0.01 eV (under 1%). Faces of nearly the same energy can have very different barriers, and the search can miss a lower one. Between HfO₂, Hf₀.₅Zr₀.₅O₂ and ZrO₂ on one electrode, beyond the usual shift between those films, 30% of the barriers differed by over 0.25 eV (14% of their mean), and the worst by 2.5 eV, which can reverse the change on switching. So such a difference may come from the face that was found, and not from the film or electrode."], "members": [{"member": "AlN", "note": "Its cell has 58 Å², with an electrode strained by up to 4%. It has doubts on a distorted electrode.", "HSE06's edges on r²SCAN+rVV10's line-up": 4.03}, {"member": "Al₀.₈₆B₀.₁₄N", "note": "Its cell has 56 Å², with an electrode strained by up to 6%. It has doubts on a distorted electrode and spin.", "HSE06's edges on r²SCAN+rVV10's line-up": 3.02}, {"member": "Al₀.₈₆Sc₀.₁₄N", "note": "Its cell has 61 Å², with an electrode strained by up to 2%. It has doubts on a distorted electrode and spin.", "HSE06's edges on r²SCAN+rVV10's line-up": 3.79}, {"member": "GaN", "note": "Its cell has 26 Å², with an electrode strained by up to 3%. It has doubts on a distorted electrode and carriers that may spill into the film in r²SCAN+rVV10.", "HSE06's edges on r²SCAN+rVV10's line-up": 2.02}, {"member": "Ga₀.₆₇Sc₀.₃₃N", "note": "Its cell has 28 Å², with an electrode strained by up to 0%. It has doubts on a distorted electrode.", "HSE06's edges on r²SCAN+rVV10's line-up": 3.01}, {"member": "ZnO", "note": "Its cell has 27 Å², with an electrode strained by up to 2%. It has doubts on a distorted electrode. ", "HSE06's edges on r²SCAN+rVV10's line-up": 1.36}, {"member": "Zn₀.₆₇Mg₀.₃₃O", "note": "Its cell has 27 Å², with an electrode strained by up to 2%. It has doubts on a distorted electrode. ", "HSE06's edges on r²SCAN+rVV10's line-up": 2.13}]}, {"quantity": "the electron barrier at the top electrode, with the polarisation pointing towards it, in eV", "methods_and_checks": ["Each is a shorted, periodic stack at 0 K, relaxed in r²SCAN+rVV10 in VASP from one domain, with interfaces that the learned potential PET-MAD proposed. The other methods are single points on that structure. The electrodes are strained onto the film, by amounts and in cells that can differ between members. An alloy is one ordered arrangement. A stack with an electrode of pure Fe, Co or Ni has collinear spin, and any other has no spin, even if it's magnetic. A barrier is the distance from the Fermi level to the film's band edge, extrapolated to its outermost cations along the straight line of the electrostatic potential at its middle's atoms, whose slope is the field. In a polar (001) fluorite that line is fitted with a tail from each face, which falls to 31% a plane, so its field is the one that the middle would have without the faces' distortions. These ideal interfaces miss our marks against measured ones, which are rough, oxidised and full of defects. Our 52 barriers with HSE06's edges are a mean of 0.6 eV (28%) off, counting three that we couldn't calculate as wholly wrong, and their changes between electrodes 0.47 eV (94%), with 71% of signs right. In GaN the Fermi level always came out too near the valence band, by up to 1.2 eV. In our own tests, HSE06 in the whole stack differed from its edges alone by a mean of 0.15 eV, and by up to 0.7 (25%). An electrode twice as thick moved two stacks' barriers by up to 0.07 eV (3%), and Quantum ESPRESSO matched VASP's PBEsol barriers to a mean of 0.01 eV (under 1%). Faces of nearly the same energy can have very different barriers, and the search can miss a lower one. Between HfO₂, Hf₀.₅Zr₀.₅O₂ and ZrO₂ on one electrode, beyond the usual shift between those films, 30% of the barriers differed by over 0.25 eV (14% of their mean), and the worst by 2.5 eV, which can reverse the change on switching. So such a difference may come from the face that was found, and not from the film or electrode."], "members": [{"member": "AlN", "note": "Its cell has 58 Å², with an electrode strained by up to 4%. It has doubts on a distorted electrode.", "r²SCAN+rVV10": 3.94, "PBEsol": 3.35, "LDA": 3.46, "RPBE": 3.44, "TASK": 4.93}, {"member": "Al₀.₈₆B₀.₁₄N", "note": "Its cell has 56 Å², with an electrode strained by up to 6%. It has doubts on a distorted electrode and spin.", "r²SCAN+rVV10": 2.91, "PBEsol": 2.44, "LDA": 2.55, "RPBE": 2.5, "TASK": 3.79}, {"member": "Al₀.₈₆Sc₀.₁₄N", "note": "Its cell has 61 Å², with an electrode strained by up to 2%. It has doubts on a distorted electrode and spin.", "r²SCAN+rVV10": 3.47, "PBEsol": 3.01, "LDA": 2.97, "RPBE": 3.13, "TASK": 4.08}, {"member": "GaN", "note": "Its cell has 26 Å², with an electrode strained by up to 3%. It has doubts on a distorted electrode and carriers that may spill into the film in r²SCAN+rVV10.", "r²SCAN+rVV10": 1.64, "PBEsol": 1.31, "LDA": 1.38, "RPBE": 1.39}, {"member": "Ga₀.₆₇Sc₀.₃₃N", "note": "Its cell has 28 Å², with an electrode strained by up to 0%. It has doubts on a distorted electrode.", "r²SCAN+rVV10": 2.68, "PBEsol": 2.28, "LDA": 2.33, "RPBE": 2.41}, {"member": "ZnO", "note": "Its cell has 27 Å², with an electrode strained by up to 2%. It has doubts on a distorted electrode. ", "r²SCAN+rVV10": 0.91, "PBEsol": 0.43, "LDA": 0.47, "RPBE": 0.64}, {"member": "Zn₀.₆₇Mg₀.₃₃O", "note": "Its cell has 27 Å², with an electrode strained by up to 2%. It has doubts on a distorted electrode. ", "r²SCAN+rVV10": 1.74, "PBEsol": 1.2, "LDA": 1.23, "RPBE": 1.43}], "agreement": {"margin": 0.05, "all methods": {"on_each_member's_sign": {"agree": 7, "disagree": 0}, "on_each_pair's_order": {"agree": 20, "disagree": 1}}, "PBEsol against r²SCAN+rVV10": {"on_each_member's_sign": {"agree": 7, "disagree": 0}, "on_each_pair's_order": {"agree": 20, "disagree": 1}, "mean_difference": -0.467, "mean_absolute_difference_as_percent_of_the_mean_size": 18.9, "mean_absolute_difference_in_changes_between_members_as_percent_of_their_mean_size": 7.8}, "LDA against r²SCAN+rVV10": {"on_each_member's_sign": {"agree": 7, "disagree": 0}, "on_each_pair's_order": {"agree": 20, "disagree": 1}, "mean_difference": -0.414, "mean_absolute_difference_as_percent_of_the_mean_size": 16.8, "mean_absolute_difference_in_changes_between_members_as_percent_of_their_mean_size": 8.4}, "RPBE against r²SCAN+rVV10": {"on_each_member's_sign": {"agree": 7, "disagree": 0}, "on_each_pair's_order": {"agree": 20, "disagree": 0, "too_close_to_tell": 1}, "mean_difference": -0.336, "mean_absolute_difference_as_percent_of_the_mean_size": 13.6, "mean_absolute_difference_in_changes_between_members_as_percent_of_their_mean_size": 7.9}, "TASK against r²SCAN+rVV10": {"on_each_member's_sign": {"agree": 3, "disagree": 0}, "on_each_pair's_order": {"agree": 3, "disagree": 0}, "mean_difference": 0.827, "mean_absolute_difference_as_percent_of_the_mean_size": 24.0, "mean_absolute_difference_in_changes_between_members_as_percent_of_their_mean_size": 36.9}}}, {"quantity": "the electron barrier at the top electrode, with the polarisation pointing away from it, with HSE06's band edges, in eV", "methods_and_checks": ["Each is a shorted, periodic stack at 0 K, relaxed in r²SCAN+rVV10 in VASP from one domain, with interfaces that the learned potential PET-MAD proposed. The other methods are single points on that structure. The electrodes are strained onto the film, by amounts and in cells that can differ between members. An alloy is one ordered arrangement. A stack with an electrode of pure Fe, Co or Ni has collinear spin, and any other has no spin, even if it's magnetic. A barrier is the distance from the Fermi level to the film's band edge, extrapolated to its outermost cations along the straight line of the electrostatic potential at its middle's atoms, whose slope is the field. In a polar (001) fluorite that line is fitted with a tail from each face, which falls to 31% a plane, so its field is the one that the middle would have without the faces' distortions. The values with HSE06's edges are r²SCAN+rVV10's, moved by HSE06's shift of the edge in the film's bulk, so for one bulk their changes are r²SCAN+rVV10's own. These ideal interfaces miss our marks against measured ones, which are rough, oxidised and full of defects. Our 52 barriers with HSE06's edges are a mean of 0.6 eV (28%) off, counting three that we couldn't calculate as wholly wrong, and their changes between electrodes 0.47 eV (94%), with 71% of signs right. In GaN the Fermi level always came out too near the valence band, by up to 1.2 eV. In our own tests, HSE06 in the whole stack differed from its edges alone by a mean of 0.15 eV, and by up to 0.7 (25%). An electrode twice as thick moved two stacks' barriers by up to 0.07 eV (3%), and Quantum ESPRESSO matched VASP's PBEsol barriers to a mean of 0.01 eV (under 1%). Faces of nearly the same energy can have very different barriers, and the search can miss a lower one. Between HfO₂, Hf₀.₅Zr₀.₅O₂ and ZrO₂ on one electrode, beyond the usual shift between those films, 30% of the barriers differed by over 0.25 eV (14% of their mean), and the worst by 2.5 eV, which can reverse the change on switching. So such a difference may come from the face that was found, and not from the film or electrode."], "members": [{"member": "AlN", "note": "Its cell has 58 Å², with an electrode strained by up to 4%. It has doubts on a distorted electrode.", "HSE06's edges on r²SCAN+rVV10's line-up": 3.27}, {"member": "Al₀.₈₆B₀.₁₄N", "note": "Its cell has 56 Å², with an electrode strained by up to 6%. It has doubts on a distorted electrode and spin.", "HSE06's edges on r²SCAN+rVV10's line-up": 4.54}, {"member": "Al₀.₈₆Sc₀.₁₄N", "note": "Its cell has 61 Å², with an electrode strained by up to 2%. It has doubts on a distorted electrode and spin.", "HSE06's edges on r²SCAN+rVV10's line-up": 3.06}, {"member": "GaN", "note": "Its cell has 26 Å², with an electrode strained by up to 3%. It has doubts on a distorted electrode and carriers that may spill into the film in r²SCAN+rVV10.", "HSE06's edges on r²SCAN+rVV10's line-up": -0.36}, {"member": "Ga₀.₆₇Sc₀.₃₃N", "note": "Its cell has 28 Å², with an electrode strained by up to 0%. It has doubts on a distorted electrode.", "HSE06's edges on r²SCAN+rVV10's line-up": 3.24}, {"member": "ZnO", "note": "Its cell has 27 Å², with an electrode strained by up to 2%. It has doubts on a distorted electrode. ", "HSE06's edges on r²SCAN+rVV10's line-up": 1.86}, {"member": "Zn₀.₆₇Mg₀.₃₃O", "note": "Its cell has 27 Å², with an electrode strained by up to 2%. It has doubts on a distorted electrode. ", "HSE06's edges on r²SCAN+rVV10's line-up": 2.64}]}, {"quantity": "the electron barrier at the top electrode, with the polarisation pointing away from it, in eV", "methods_and_checks": ["Each is a shorted, periodic stack at 0 K, relaxed in r²SCAN+rVV10 in VASP from one domain, with interfaces that the learned potential PET-MAD proposed. The other methods are single points on that structure. The electrodes are strained onto the film, by amounts and in cells that can differ between members. An alloy is one ordered arrangement. A stack with an electrode of pure Fe, Co or Ni has collinear spin, and any other has no spin, even if it's magnetic. A barrier is the distance from the Fermi level to the film's band edge, extrapolated to its outermost cations along the straight line of the electrostatic potential at its middle's atoms, whose slope is the field. In a polar (001) fluorite that line is fitted with a tail from each face, which falls to 31% a plane, so its field is the one that the middle would have without the faces' distortions. These ideal interfaces miss our marks against measured ones, which are rough, oxidised and full of defects. Our 52 barriers with HSE06's edges are a mean of 0.6 eV (28%) off, counting three that we couldn't calculate as wholly wrong, and their changes between electrodes 0.47 eV (94%), with 71% of signs right. In GaN the Fermi level always came out too near the valence band, by up to 1.2 eV. In our own tests, HSE06 in the whole stack differed from its edges alone by a mean of 0.15 eV, and by up to 0.7 (25%). An electrode twice as thick moved two stacks' barriers by up to 0.07 eV (3%), and Quantum ESPRESSO matched VASP's PBEsol barriers to a mean of 0.01 eV (under 1%). Faces of nearly the same energy can have very different barriers, and the search can miss a lower one. Between HfO₂, Hf₀.₅Zr₀.₅O₂ and ZrO₂ on one electrode, beyond the usual shift between those films, 30% of the barriers differed by over 0.25 eV (14% of their mean), and the worst by 2.5 eV, which can reverse the change on switching. So such a difference may come from the face that was found, and not from the film or electrode."], "members": [{"member": "AlN", "note": "Its cell has 58 Å², with an electrode strained by up to 4%. It has doubts on a distorted electrode.", "r²SCAN+rVV10": 3.17, "PBEsol": 2.63, "LDA": 2.77, "RPBE": 2.72, "TASK": 4.02}, {"member": "Al₀.₈₆B₀.₁₄N", "note": "Its cell has 56 Å², with an electrode strained by up to 6%. It has doubts on a distorted electrode and spin.", "r²SCAN+rVV10": 4.42, "PBEsol": 3.8, "LDA": 3.92, "RPBE": 3.89, "TASK": 5.37}, {"member": "Al₀.₈₆Sc₀.₁₄N", "note": "Its cell has 61 Å², with an electrode strained by up to 2%. It has doubts on a distorted electrode and spin.", "r²SCAN+rVV10": 2.74, "PBEsol": 2.34, "LDA": 2.31, "RPBE": 2.45, "TASK": 3.26}, {"member": "GaN", "note": "Its cell has 26 Å², with an electrode strained by up to 3%. It has doubts on a distorted electrode and carriers that may spill into the film in r²SCAN+rVV10.", "r²SCAN+rVV10": -0.74, "PBEsol": -0.86, "LDA": -0.79, "RPBE": -0.82}, {"member": "Ga₀.₆₇Sc₀.₃₃N", "note": "Its cell has 28 Å², with an electrode strained by up to 0%. It has doubts on a distorted electrode.", "r²SCAN+rVV10": 2.91, "PBEsol": 2.5, "LDA": 2.55, "RPBE": 2.63}, {"member": "ZnO", "note": "Its cell has 27 Å², with an electrode strained by up to 2%. It has doubts on a distorted electrode. ", "r²SCAN+rVV10": 1.41, "PBEsol": 0.93, "LDA": 0.98, "RPBE": 1.13}, {"member": "Zn₀.₆₇Mg₀.₃₃O", "note": "Its cell has 27 Å², with an electrode strained by up to 2%. It has doubts on a distorted electrode. ", "r²SCAN+rVV10": 2.24, "PBEsol": 1.73, "LDA": 1.77, "RPBE": 1.92}], "agreement": {"margin": 0.05, "all methods": {"on_each_member's_sign": {"agree": 7, "disagree": 0}, "on_each_pair's_order": {"agree": 21, "disagree": 0}}, "PBEsol against r²SCAN+rVV10": {"on_each_member's_sign": {"agree": 7, "disagree": 0}, "on_each_pair's_order": {"agree": 21, "disagree": 0}, "mean_difference": -0.44, "mean_absolute_difference_as_percent_of_the_mean_size": 17.5, "mean_absolute_difference_in_changes_between_members_as_percent_of_their_mean_size": 9.6}, "LDA against r²SCAN+rVV10": {"on_each_member's_sign": {"agree": 7, "disagree": 0}, "on_each_pair's_order": {"agree": 21, "disagree": 0}, "mean_difference": -0.377, "mean_absolute_difference_as_percent_of_the_mean_size": 15.0, "mean_absolute_difference_in_changes_between_members_as_percent_of_their_mean_size": 8.1}, "RPBE against r²SCAN+rVV10": {"on_each_member's_sign": {"agree": 7, "disagree": 0}, "on_each_pair's_order": {"agree": 21, "disagree": 0}, "mean_difference": -0.319, "mean_absolute_difference_as_percent_of_the_mean_size": 12.6, "mean_absolute_difference_in_changes_between_members_as_percent_of_their_mean_size": 8.8}, "TASK against r²SCAN+rVV10": {"on_each_member's_sign": {"agree": 3, "disagree": 0}, "on_each_pair's_order": {"agree": 3, "disagree": 0}, "mean_difference": 0.773, "mean_absolute_difference_as_percent_of_the_mean_size": 22.5, "mean_absolute_difference_in_changes_between_members_as_percent_of_their_mean_size": 25.6}}}, {"quantity": "the upward polarisation in the film's middle, as a share of the bulk's at the same strain, after relaxing from the upward state", "methods_and_checks": ["Each is a shorted, periodic stack at 0 K, relaxed in r²SCAN+rVV10 in VASP from one domain, with interfaces that the learned potential PET-MAD proposed. The other methods are single points on that structure. The electrodes are strained onto the film, by amounts and in cells that can differ between members. An alloy is one ordered arrangement. A stack with an electrode of pure Fe, Co or Ni has collinear spin, and any other has no spin, even if it's magnetic. The barriers' changes on switching also miss our mark. Eight are a mean of 0.7 eV (130%) from measured ones, which is worse than guessing no change. SrRuO₃'s screening length on BaTiO₃ is 2.1 and 3.4 times two measured ones. An electrode twice as thick moved two stacks' changes by 0.05 eV (14 and 10%). Faces of nearly the same energy can have very different barriers, and the search can miss a lower one. Between HfO₂, Hf₀.₅Zr₀.₅O₂ and ZrO₂ on one electrode, beyond the usual shift between those films, 30% of the barriers differed by over 0.25 eV (14% of their mean), and the worst by 2.5 eV, which can reverse the change on switching. So such a difference may come from the face that was found, and not from the film or electrode."], "members": [{"member": "AlN", "note": "Its cell has 58 Å², with an electrode strained by up to 4%. It has doubts on a distorted electrode.", "r²SCAN+rVV10": 1.02}, {"member": "Al₀.₈₆B₀.₁₄N", "note": "Its cell has 56 Å², with an electrode strained by up to 6%. It has doubts on a distorted electrode and spin.", "r²SCAN+rVV10": 0.97}, {"member": "Al₀.₈₆Sc₀.₁₄N", "note": "Its cell has 61 Å², with an electrode strained by up to 2%. It has doubts on a distorted electrode and spin.", "r²SCAN+rVV10": 1.02}, {"member": "GaN", "note": "Its cell has 26 Å², with an electrode strained by up to 3%. It has doubts on a distorted electrode and carriers that may spill into the film in r²SCAN+rVV10.", "r²SCAN+rVV10": 1.04}, {"member": "Ga₀.₆₇Sc₀.₃₃N", "note": "Its cell has 28 Å², with an electrode strained by up to 0%. It has doubts on a distorted electrode.", "r²SCAN+rVV10": 0.99}, {"member": "ZnO", "note": "Its cell has 27 Å², with an electrode strained by up to 2%. It has doubts on a distorted electrode. ", "r²SCAN+rVV10": 0.97}, {"member": "Zn₀.₆₇Mg₀.₃₃O", "note": "Its cell has 27 Å², with an electrode strained by up to 2%. It has doubts on a distorted electrode. ", "r²SCAN+rVV10": 0.97}]}, {"quantity": "the top electrode's electron barrier with the polarisation pointing away from it, less that with it pointing towards it, in eV", "methods_and_checks": ["Each is a shorted, periodic stack at 0 K, relaxed in r²SCAN+rVV10 in VASP from one domain, with interfaces that the learned potential PET-MAD proposed. The other methods are single points on that structure. The electrodes are strained onto the film, by amounts and in cells that can differ between members. An alloy is one ordered arrangement. A stack with an electrode of pure Fe, Co or Ni has collinear spin, and any other has no spin, even if it's magnetic. A barrier is the distance from the Fermi level to the film's band edge, extrapolated to its outermost cations along the straight line of the electrostatic potential at its middle's atoms, whose slope is the field. In a polar (001) fluorite that line is fitted with a tail from each face, which falls to 31% a plane, so its field is the one that the middle would have without the faces' distortions. A cubic electrode on a perovskite starts from one registry in both polarities, and otherwise each polarity has its own lowest interfaces. A change in their bonding can outweigh the imperfect screening, and reverse the sign. The barriers' changes on switching also miss our mark. Eight are a mean of 0.7 eV (130%) from measured ones, which is worse than guessing no change. SrRuO₃'s screening length on BaTiO₃ is 2.1 and 3.4 times two measured ones. An electrode twice as thick moved two stacks' changes by 0.05 eV (14 and 10%). Faces of nearly the same energy can have very different barriers, and the search can miss a lower one. Between HfO₂, Hf₀.₅Zr₀.₅O₂ and ZrO₂ on one electrode, beyond the usual shift between those films, 30% of the barriers differed by over 0.25 eV (14% of their mean), and the worst by 2.5 eV, which can reverse the change on switching. So such a difference may come from the face that was found, and not from the film or electrode."], "members": [{"member": "AlN", "note": "Its cell has 58 Å², with an electrode strained by up to 4%. It has doubts on a distorted electrode.", "r²SCAN+rVV10": -0.76, "PBEsol": -0.71, "LDA": -0.69, "RPBE": -0.72, "TASK": -0.91}, {"member": "Al₀.₈₆B₀.₁₄N", "note": "Its cell has 56 Å², with an electrode strained by up to 6%. It has doubts on a distorted electrode and spin.", "r²SCAN+rVV10": 1.52, "PBEsol": 1.36, "LDA": 1.37, "RPBE": 1.39, "TASK": 1.58}, {"member": "Al₀.₈₆Sc₀.₁₄N", "note": "Its cell has 61 Å², with an electrode strained by up to 2%. It has doubts on a distorted electrode and spin.", "r²SCAN+rVV10": -0.73, "PBEsol": -0.68, "LDA": -0.66, "RPBE": -0.68, "TASK": -0.83}, {"member": "GaN", "note": "Its cell has 26 Å², with an electrode strained by up to 3%. It has doubts on a distorted electrode and carriers that may spill into the film in r²SCAN+rVV10.", "r²SCAN+rVV10": -2.38, "PBEsol": -2.17, "LDA": -2.17, "RPBE": -2.21}, {"member": "Ga₀.₆₇Sc₀.₃₃N", "note": "Its cell has 28 Å², with an electrode strained by up to 0%. It has doubts on a distorted electrode.", "r²SCAN+rVV10": 0.23, "PBEsol": 0.22, "LDA": 0.22, "RPBE": 0.23}, {"member": "ZnO", "note": "Its cell has 27 Å², with an electrode strained by up to 2%. It has doubts on a distorted electrode. ", "r²SCAN+rVV10": 0.5, "PBEsol": 0.51, "LDA": 0.52, "RPBE": 0.49}, {"member": "Zn₀.₆₇Mg₀.₃₃O", "note": "Its cell has 27 Å², with an electrode strained by up to 2%. It has doubts on a distorted electrode. ", "r²SCAN+rVV10": 0.51, "PBEsol": 0.52, "LDA": 0.54, "RPBE": 0.49}], "agreement": {"margin": 0.05, "all methods": {"on_each_member's_sign": {"agree": 7, "disagree": 0}, "on_each_pair's_order": {"agree": 19, "disagree": 0, "too_close_to_tell": 2}}, "PBEsol against r²SCAN+rVV10": {"on_each_member's_sign": {"agree": 7, "disagree": 0}, "on_each_pair's_order": {"agree": 19, "disagree": 0, "too_close_to_tell": 2}, "mean_difference": 0.0229, "mean_absolute_difference_as_percent_of_the_mean_size": 7.5, "mean_absolute_difference_in_changes_between_members_as_percent_of_their_mean_size": 8.2}, "LDA against r²SCAN+rVV10": {"on_each_member's_sign": {"agree": 7, "disagree": 0}, "on_each_pair's_order": {"agree": 19, "disagree": 0, "too_close_to_tell": 2}, "mean_difference": 0.0343, "mean_absolute_difference_as_percent_of_the_mean_size": 8.4, "mean_absolute_difference_in_changes_between_members_as_percent_of_their_mean_size": 8.3}, "RPBE against r²SCAN+rVV10": {"on_each_member's_sign": {"agree": 7, "disagree": 0}, "on_each_pair's_order": {"agree": 19, "disagree": 0, "too_close_to_tell": 2}, "mean_difference": 0.0143, "mean_absolute_difference_as_percent_of_the_mean_size": 6.3, "mean_absolute_difference_in_changes_between_members_as_percent_of_their_mean_size": 7.0}, "TASK against r²SCAN+rVV10": {"on_each_member's_sign": {"agree": 3, "disagree": 0}, "on_each_pair's_order": {"agree": 2, "disagree": 0, "too_close_to_tell": 1}, "mean_difference": -0.0633, "mean_absolute_difference_as_percent_of_the_mean_size": 10.3, "mean_absolute_difference_in_changes_between_members_as_percent_of_their_mean_size": 9.2}}}, {"quantity": "the top electrode's effective screening length, in Å", "methods_and_checks": ["Each is a shorted, periodic stack at 0 K, relaxed in r²SCAN+rVV10 in VASP from one domain, with interfaces that the learned potential PET-MAD proposed. The other methods are single points on that structure. The electrodes are strained onto the film, by amounts and in cells that can differ between members. An alloy is one ordered arrangement. A stack with an electrode of pure Fe, Co or Ni has collinear spin, and any other has no spin, even if it's magnetic. A barrier is the distance from the Fermi level to the film's band edge, extrapolated to its outermost cations along the straight line of the electrostatic potential at its middle's atoms, whose slope is the field. In a polar (001) fluorite that line is fitted with a tail from each face, which falls to 31% a plane, so its field is the one that the middle would have without the faces' distortions. The effective screening length is ε₀ times the barrier's change on switching, over the displacement field's. A cubic electrode on a perovskite starts from one registry in both polarities, and otherwise each polarity has its own lowest interfaces. A change in their bonding can outweigh the imperfect screening, and reverse the sign. The barriers' changes on switching also miss our mark. Eight are a mean of 0.7 eV (130%) from measured ones, which is worse than guessing no change. SrRuO₃'s screening length on BaTiO₃ is 2.1 and 3.4 times two measured ones. An electrode twice as thick moved two stacks' changes by 0.05 eV (14 and 10%). Faces of nearly the same energy can have very different barriers, and the search can miss a lower one. Between HfO₂, Hf₀.₅Zr₀.₅O₂ and ZrO₂ on one electrode, beyond the usual shift between those films, 30% of the barriers differed by over 0.25 eV (14% of their mean), and the worst by 2.5 eV, which can reverse the change on switching. So such a difference may come from the face that was found, and not from the film or electrode."], "members": [{"member": "AlN", "note": "Its cell has 58 Å², with an electrode strained by up to 4%. It has doubts on a distorted electrode.", "r²SCAN+rVV10": -0.024}, {"member": "Al₀.₈₆B₀.₁₄N", "note": "Its cell has 56 Å², with an electrode strained by up to 6%. It has doubts on a distorted electrode and spin.", "r²SCAN+rVV10": 0.052}, {"member": "Al₀.₈₆Sc₀.₁₄N", "note": "Its cell has 61 Å², with an electrode strained by up to 2%. It has doubts on a distorted electrode and spin.", "r²SCAN+rVV10": -0.025}, {"member": "GaN", "note": "Its cell has 26 Å², with an electrode strained by up to 3%. It has doubts on a distorted electrode and carriers that may spill into the film in r²SCAN+rVV10.", "r²SCAN+rVV10": -0.072}, {"member": "Ga₀.₆₇Sc₀.₃₃N", "note": "Its cell has 28 Å², with an electrode strained by up to 0%. It has doubts on a distorted electrode.", "r²SCAN+rVV10": 0.009}, {"member": "ZnO", "note": "Its cell has 27 Å², with an electrode strained by up to 2%. It has doubts on a distorted electrode. ", "r²SCAN+rVV10": 0.027}, {"member": "Zn₀.₆₇Mg₀.₃₃O", "note": "Its cell has 27 Å², with an electrode strained by up to 2%. It has doubts on a distorted electrode. ", "r²SCAN+rVV10": 0.028}]}, {"quantity": "the field along the polarisation, in MV/cm", "methods_and_checks": ["Each is a shorted, periodic stack at 0 K, relaxed in r²SCAN+rVV10 in VASP from one domain, with interfaces that the learned potential PET-MAD proposed. The other methods are single points on that structure. The electrodes are strained onto the film, by amounts and in cells that can differ between members. An alloy is one ordered arrangement. A stack with an electrode of pure Fe, Co or Ni has collinear spin, and any other has no spin, even if it's magnetic. A barrier is the distance from the Fermi level to the film's band edge, extrapolated to its outermost cations along the straight line of the electrostatic potential at its middle's atoms, whose slope is the field. In a polar (001) fluorite that line is fitted with a tail from each face, which falls to 31% a plane, so its field is the one that the middle would have without the faces' distortions. A cubic electrode on a perovskite starts from one registry in both polarities, and otherwise each polarity has its own lowest interfaces. A change in their bonding can outweigh the imperfect screening, and reverse the sign. The barriers' changes on switching also miss our mark. Eight are a mean of 0.7 eV (130%) from measured ones, which is worse than guessing no change. SrRuO₃'s screening length on BaTiO₃ is 2.1 and 3.4 times two measured ones. An electrode twice as thick moved two stacks' changes by 0.05 eV (14 and 10%). Faces of nearly the same energy can have very different barriers, and the search can miss a lower one. Between HfO₂, Hf₀.₅Zr₀.₅O₂ and ZrO₂ on one electrode, beyond the usual shift between those films, 30% of the barriers differed by over 0.25 eV (14% of their mean), and the worst by 2.5 eV, which can reverse the change on switching. So such a difference may come from the face that was found, and not from the film or electrode."], "members": [{"member": "AlN", "note": "Its cell has 58 Å², with an electrode strained by up to 4%. It has doubts on a distorted electrode.", "r²SCAN+rVV10": 4.37, "PBEsol": 4.08, "LDA": 3.95, "RPBE": 4.11, "TASK": 5.19}, {"member": "Al₀.₈₆B₀.₁₄N", "note": "Its cell has 56 Å², with an electrode strained by up to 6%. It has doubts on a distorted electrode and spin.", "r²SCAN+rVV10": -8.87, "PBEsol": -7.94, "LDA": -7.99, "RPBE": -8.13, "TASK": -9.26}, {"member": "Al₀.₈₆Sc₀.₁₄N", "note": "Its cell has 61 Å², with an electrode strained by up to 2%. It has doubts on a distorted electrode and spin.", "r²SCAN+rVV10": 4.19, "PBEsol": 3.86, "LDA": 3.8, "RPBE": 3.89, "TASK": 4.74}, {"member": "GaN", "note": "Its cell has 26 Å², with an electrode strained by up to 3%. It has doubts on a distorted electrode and carriers that may spill into the film in r²SCAN+rVV10.", "r²SCAN+rVV10": 13.07, "PBEsol": 11.91, "LDA": 11.92, "RPBE": 12.13}, {"member": "Ga₀.₆₇Sc₀.₃₃N", "note": "Its cell has 28 Å², with an electrode strained by up to 0%. It has doubts on a distorted electrode.", "r²SCAN+rVV10": -1.28, "PBEsol": -1.2, "LDA": -1.22, "RPBE": -1.25}, {"member": "ZnO", "note": "Its cell has 27 Å², with an electrode strained by up to 2%. It has doubts on a distorted electrode. ", "r²SCAN+rVV10": -2.74, "PBEsol": -2.78, "LDA": -2.84, "RPBE": -2.71}, {"member": "Zn₀.₆₇Mg₀.₃₃O", "note": "Its cell has 27 Å², with an electrode strained by up to 2%. It has doubts on a distorted electrode. ", "r²SCAN+rVV10": -2.8, "PBEsol": -2.88, "LDA": -2.99, "RPBE": -2.71}], "agreement": {"margin": 0.3, "all methods": {"on_each_member's_sign": {"agree": 7, "disagree": 0}, "on_each_pair's_order": {"agree": 19, "disagree": 0, "too_close_to_tell": 2}}, "PBEsol against r²SCAN+rVV10": {"on_each_member's_sign": {"agree": 7, "disagree": 0}, "on_each_pair's_order": {"agree": 19, "disagree": 0, "too_close_to_tell": 2}, "mean_difference": -0.127, "mean_absolute_difference_as_percent_of_the_mean_size": 7.8, "mean_absolute_difference_in_changes_between_members_as_percent_of_their_mean_size": 8.4}, "LDA against r²SCAN+rVV10": {"on_each_member's_sign": {"agree": 7, "disagree": 0}, "on_each_pair's_order": {"agree": 19, "disagree": 0, "too_close_to_tell": 2}, "mean_difference": -0.187, "mean_absolute_difference_as_percent_of_the_mean_size": 8.5, "mean_absolute_difference_in_changes_between_members_as_percent_of_their_mean_size": 8.4}, "RPBE against r²SCAN+rVV10": {"on_each_member's_sign": {"agree": 7, "disagree": 0}, "on_each_pair's_order": {"agree": 19, "disagree": 0, "too_close_to_tell": 2}, "mean_difference": -0.0871, "mean_absolute_difference_as_percent_of_the_mean_size": 6.4, "mean_absolute_difference_in_changes_between_members_as_percent_of_their_mean_size": 7.0}, "TASK against r²SCAN+rVV10": {"on_each_member's_sign": {"agree": 3, "disagree": 0}, "on_each_pair's_order": {"agree": 2, "disagree": 0, "too_close_to_tell": 1}, "mean_difference": 0.327, "mean_absolute_difference_as_percent_of_the_mean_size": 10.1, "mean_absolute_difference_in_changes_between_members_as_percent_of_their_mean_size": 9.1}}}]}